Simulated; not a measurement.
{"formula": "C14H16N2O6", "space_group": "P2_1/c", "property": "electric field gradients and quadrupole couplings", "method": {"name": "r²SCAN+rVV10", "program": "dft", "known_error": "In our tests on 74 crystals, 83 quadrupole couplings of various elements lay typically 10% from the measured ones, and within 25% four times in five, though small ones can be far off."}, "notes": ["The gradients are for atoms at rest. Vzz is the tensor's principal value of largest size. A coupling is the size of eQVzz/h, for the isotope's tabulated quadrupole moment Q (Stone, IAEA, INDC(NDS)-0833, 2021). A site's number counts its element's sites in the structure's order.", "Our tests had no ²H, and no ¹⁴N in a molecule. Where water or a CH₃, NH₃ or NH₄ group turns, a measured coupling is an average, and can be far smaller.", "The remaining notes are on the crystal's structure and ground state.", "In a crystal of molecules, the gap in r²SCAN+rVV10 was typically 35 to 45% narrower than by G₀W₀ in our tests."], "caution": "Some of these results are doubtful; see the notes after them.", "structure": {"cell": {"a": 16.24, "b": 4.989, "c": 8.367, "beta": 98.01}, "sites": [["C", "4e", 0.0248, 0.1978, 0.3999], ["C", "4e", 0.053, 0.711, 0.0505], ["C", "4e", 0.0786, 0.5135, 0.9504], ["C", "4e", 0.1596, 0.549, 0.8881], ["C", "4e", 0.2664, 0.1404, 0.2491], ["C", "4e", 0.3388, 0.4872, 0.8566], ["C", "4e", 0.4401, 0.676, 0.3711], ["H", "4e", 0.043, 0.1503, 0.819], ["H", "4e", 0.0948, 0.6249, 0.5881], ["H", "4e", 0.176, 0.142, 0.8552], ["H", "4e", 0.2519, 0.4808, 0.6401], ["H", "4e", 0.2853, 0.3394, 0.2142], ["H", "4e", 0.4161, 0.5846, 0.4736], ["H", "4e", 0.4927, 0.6945, 0.9135], ["H", "4e", 0.4579, 0.5236, 0.2896], ["O", "4e", 0.1911, 0.7255, 0.3817], ["O", "4e", 0.3619, 0.0761, 0.4953], ["O", "4e", 0.3746, 0.675, 0.7767], ["N", "4e", 0.1941, 0.1686, 0.3309]], "relaxed_in": "r²SCAN+rVV10", "starting_structure": "a measured one from the Crystallography Open Database"}, "values": {"sites": {"C1": {"Vzz_1e21_V_per_m2": 3.07, "asymmetry": 0.08}, "C2": {"Vzz_1e21_V_per_m2": 3.24, "asymmetry": 0.06}, "C3": {"Vzz_1e21_V_per_m2": 2.57, "asymmetry": 0.46}, "C4": {"Vzz_1e21_V_per_m2": 3.28, "asymmetry": 0.35}, "C5": {"Vzz_1e21_V_per_m2": 2.95, "asymmetry": 0.58}, "C6": {"Vzz_1e21_V_per_m2": 3.52, "asymmetry": 0.95}, "C7": {"Vzz_1e21_V_per_m2": 4.96, "asymmetry": 0.02}, "H1": {"Vzz_1e21_V_per_m2": 2.82, "asymmetry": 0.07, "isotope": "2H", "quadrupole_coupling_size_MHz": 0.195, "highest_NQR_line_MHz": 0.15}, "H2": {"Vzz_1e21_V_per_m2": 2.88, "asymmetry": 0.04, "isotope": "2H", "quadrupole_coupling_size_MHz": 0.199, "highest_NQR_line_MHz": 0.151}, "H3": {"Vzz_1e21_V_per_m2": 3.12, "asymmetry": 0.19, "isotope": "2H", "quadrupole_coupling_size_MHz": 0.216, "highest_NQR_line_MHz": 0.172}, "H4": {"Vzz_1e21_V_per_m2": 2.63, "asymmetry": 0.08, "isotope": "2H", "quadrupole_coupling_size_MHz": 0.182, "highest_NQR_line_MHz": 0.14}, "H5": {"Vzz_1e21_V_per_m2": 2.65, "asymmetry": 0.06, "isotope": "2H", "quadrupole_coupling_size_MHz": 0.183, "highest_NQR_line_MHz": 0.14}, "H6": {"Vzz_1e21_V_per_m2": 2.69, "asymmetry": 0.11, "isotope": "2H", "quadrupole_coupling_size_MHz": 0.186, "highest_NQR_line_MHz": 0.144}, "H7": {"Vzz_1e21_V_per_m2": 2.67, "asymmetry": 0.09, "isotope": "2H", "quadrupole_coupling_size_MHz": 0.185, "highest_NQR_line_MHz": 0.143}, "H8": {"Vzz_1e21_V_per_m2": 2.81, "asymmetry": 0.08, "isotope": "2H", "quadrupole_coupling_size_MHz": 0.194, "highest_NQR_line_MHz": 0.149}, "O1": {"Vzz_1e21_V_per_m2": -14.3, "asymmetry": 0.38, "isotope": "17O", "quadrupole_coupling_size_MHz": 8.86, "highest_NQR_line_MHz": 2.59}, "O2": {"Vzz_1e21_V_per_m2": -14.5, "asymmetry": 0.05, "isotope": "17O", "quadrupole_coupling_size_MHz": 8.96, "highest_NQR_line_MHz": 2.69}, "O3": {"Vzz_1e21_V_per_m2": 15.4, "asymmetry": 0.35, "isotope": "17O", "quadrupole_coupling_size_MHz": 9.55, "highest_NQR_line_MHz": 2.8}, "N": {"Vzz_1e21_V_per_m2": -7.21, "asymmetry": 0.41, "Vzz_axis": "at 88° to the line to its nearest atom, an H", "isotope": "14N", "quadrupole_coupling_size_MHz": 3.56, "highest_NQR_line_MHz": 3.04}}}, "ground_state": {"method": "r²SCAN+rVV10", "program": "dft", "energy_above_hull_meV_per_atom": 193, "magnetic_order": "none"}, "notes_on_the_results": {"notes": ["By Löwdin's projections, N's p orbital along the axis of Vzz holds 1.60 electrons, and the two across it 1.24 each on average. These counts move charge from anions to cations, so they compare only between sites with like neighbours, and to about 0.03 electron. In our tests such counts followed large changes of a gradient, but not always those of about 10%.", "Where the asymmetry is near 1, Vzz's sign and axis say little.", "The remaining notes are on the crystal's structure and ground state.", "The crystal's relaxation moved far from the starting structure.", "Its volume ends 11% smaller and its cell's c ends 7% shorter than in the measured structure from which it began. The calculation leaves out thermal and zero-point expansion."]}, "run_times": {"this_property": ["r²SCAN+rVV10 single point with electric field gradients (76 atoms, 70 k-points): 38 s on 16 vCPUs (Intel Xeon).", "r²SCAN+rVV10 single point (76 atoms, 70 k-points): 69 s on 16 vCPUs (Intel Xeon).", "Together these used 29 vCPU-minutes."]}}